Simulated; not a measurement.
{"formula": "Au3Sn2Sb2", "space_group": "C2/m", "property": "surface energy and work function", "of": {"face": "(4 0 -1)", "termination": "Sn, with Au at 0.77 Å beneath it as cut"}, "method": {"name": "r²SCAN+rVV10 on a slab", "program": "dft", "known_error": "In our r²SCAN tests, work functions were 0.2 eV too low on average and up to 0.7 (37 faces of 16 crystals), and five elements' mean surface energies within 21% of measurement; compounds' are untested."}, "notes": ["The surface stress is rough: in our test on one face of a metal, it went from 0.8 to 1.9 N/m with the mesh and the thickness.", "The cut breaks 7.6 Au–Sn (2.85 Å), 3.8 Au–Au (2.93 Å), 3.8 Au–Sb (3.05 Å) and 1.9 Sb–Sb (3.00 Å) bonds per nm², for the two new faces together.", "The slab is bare and stoichiometric. A learned potential (PET-OMat) chose its cut and starting positions, from which r²SCAN+rVV10 relaxed it. A reconstruction may have been missed, and no other thickness was tried.", "The values leave out spin–orbit coupling."], "values": {"surface_energy_J_per_m2": 0.67, "work_function_eV": 4.51, "tensile_surface_stress_averaged_over_directions_N_per_m": 1.0, "outer_atoms_move_out_from_slab_middle_A": {"Sn": -0.05}}, "structure": {"cell": {"a": 12.797, "b": 4.379, "c": 7.172, "beta": 123.38}, "sites": [["Au", "2a", 0, 0, 0], ["Au", "4i", 0.2738, 0, 0.2872], ["Sn", "4i", 0.3613, 0, 0.0102], ["Sb", "4i", 0.1051, 0, 0.4646]], "relaxed_in": "r²SCAN+rVV10", "starting_structure": "a calculated one from the Alexandria database", "slab": {"atoms": 28, "thickness_A": 12.7, "surface_cell": {"a": 4.38, "b": 12.27, "gamma": 79.7}}}, "ground_state": {"method": "r²SCAN+rVV10", "program": "dft", "energy_above_hull_meV_per_atom": 29, "magnetic_order": "none"}, "run_times": {"this_property": ["The learned potential PET-OMat, first guess at the structure, which DFT may not use (7 atoms): 9 s on 4 vCPUs (AMD EPYC).", "The learned potential PET-OMat, screening and relaxations of candidate slabs, 3 runs (at most 112 atoms): from 40 s (1 face) to 4.4 min (15 faces) on 16 vCPUs, summing to 6.1 min.", "r²SCAN+rVV10 relaxation in a fixed cell, 4 runs (cell with vacuum): from 30 s (21 atoms, 81 k-points, 7 steps) to 4.5 min (42 atoms, 30 k-points, 7 steps) on 16 vCPUs, summing to 7.5 min.", "r²SCAN+rVV10 single point, 8 runs: from 30 s (21 atoms, 104 k-points, cell with vacuum) to 2.8 min (42 atoms, 56 k-points, cell with vacuum) on 16 vCPUs, summing to 8.6 min.", "Together these used 5.9 vCPU-hours.", "These runs were for 4 cuts of its faces together."]}}